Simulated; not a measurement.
{"formula": "Hf2AlN", "space_group": "P6_3/mmc", "property": "Raman spectrum", "method": {"name": "harmonic modes at Γ, from force constants by perturbation theory in r²SCAN", "program": "The DFT code, with our own scripts for the modes and their symmetries", "known_error": "In our tests on 8 metals, half of 23 measured Raman lines were met within 2.1%, but three were 13 to 15% off."}, "notes": ["The lines' areas aren't calculated.", "The k-points can move a metal's low modes far: in our tests a denser mesh raised one by half in one metal, and made a large imaginary one real in another.", "The values leave out spin–orbit coupling."], "caution": "Some of these results are doubtful; see the notes after them.", "values": {"lines_allowed_by_symmetry": 4, "strongest_line_cm-1": null, "strongest_line_percent_of_area": null, "strongest_line_efficiency_1e-9_per_cm_per_sr": null, "total_efficiency_1e-9_per_cm_per_sr": null, "lines": [{"frequency_cm-1": 101, "symmetry": "E2g", "kinetic_energy_and_motion": "Hf 91%"}, {"frequency_cm-1": 115, "symmetry": "E1g", "kinetic_energy_and_motion": "Hf 100%"}, {"frequency_cm-1": 185, "symmetry": "E2g", "kinetic_energy_and_motion": "Al 91%"}, {"frequency_cm-1": 186, "symmetry": "A1g", "kinetic_energy_and_motion": "Hf 100%"}], "optical_modes_by_where_symmetry_allows_them": {"Raman": "A1g + E1g + 2E2g", "infrared": "2A2u + 2E1u", "neither Raman nor infrared": "2B1g + 2B2u + 2E2u"}}, "structure": {"cell": {"a": 3.184, "c": 14.238}, "sites": [["Hf", "4f", "1/3", "2/3", 0.5897], ["Al", "2c", "1/3", "2/3", 0.25], ["N", "2a", 0, 0, 0]], "relaxed_in": "r²SCAN", "starting_structure": "a calculated one from the Alexandria database"}, "ground_state": {"method": "r²SCAN", "program": "dft", "energy_above_hull_meV_per_atom": 34, "magnetic_order": "none"}, "notes_on_the_results": {"notes": ["In r²SCAN the crystal has no gap, so any laser would be in resonance.", "A separate calculation of its harmonic spectrum, by frozen waves, found no imaginary mode at its own wavevectors."]}, "run_times": {"this_property": ["r²SCAN DFPT Γ-point phonons with their ground state (8 atoms, 1,024 k-points): 7.7 min on 16 vCPUs (Intel Xeon)."]}}